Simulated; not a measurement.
{"formula": "YIr4Zn8", "space_group": "I4/mmm", "property": "orbital make-up of the electronic states", "method": {"name": "r²SCAN, with Löwdin's projections of the states", "program": "our DFT code", "known_error": "In our tests on 61 crystals, our DFT code and VASP agreed within 0.05 eV on a centre and 1 point on a share nine times in ten, but another choice of orbitals often changes a share by 10 to 60% of itself, and typically moves a centre by 0.1 eV, or by 0.3 for an early metal's d and 0.7 for a metal's p."}, "notes": ["Our DFT code projects the states on free atoms' orbitals, made orthogonal by Löwdin's method, and our own script averages over energy, so counts and shares are approximate.", "A shell's centre is the mean energy of the middle 80% of its filled states, over all its element's atoms, and its marks are the means around their 10% and 90% points. Its count includes its share of the bonds, so a formally empty shell has one too.", "In our tests against measurement (in arXiv:1505.05245 and arXiv:2007.11150), r²SCAN put the d states of Zn and Cd 1.6 to 3.2 eV too high.", "Energies are from the Fermi level, and states are counted down to −12 eV, or −17 for Y 4d and Zn 3d. A shell may have gaps between its marks, so its centre is a mean and needn't be a level. Weight in a distant band can pull a mark far out, and the centre too.", "Densities of states are of both spins, and are converged to about 5%, except beside narrow peaks and in dips. Those at the Fermi level are averaged over about 0.1 eV, so beside a steep edge they take in its tail.", "The d shell of Y is wide enough to take in part of the neighbours' states, so its weight in the filled states and at the Fermi level can be too high.", "These states are calculated without spin–orbit coupling, which would split Ir 5d."], "caution": "Some of these results are doubtful; see the notes after them.", "structure": {"cell": {"a": 8.498, "c": 5.578}, "sites": [["Y", "2a", 0, 0, 0], ["Ir", "8f", 0.25, 0.25, 0.25], ["Zn", "8i", 0.336, 0, 0], ["Zn", "8j", 0.2736, 0.5, 0]], "relaxed_in": "r²SCAN", "starting_structure": "a calculated one from the Alexandria database"}, "values": {"filled_shells": {"Y 4d": {"electrons_per_atom": 2.4, "centre_eV": -3.1, "lower_mark_eV": -6.9, "upper_mark_eV": -0.5}, "Ir 5d": {"electrons_per_atom": 8.5, "centre_eV": -2.78, "lower_mark_eV": -5.6, "upper_mark_eV": -0.9}, "Zn 3d": {"electrons_per_atom": 10.0, "centre_eV": -7.49, "lower_mark_eV": -8.0, "upper_mark_eV": -6.8}}, "states_at_the_fermi_level_per_eV_per_atom": 0.31, "mean_states_per_eV_per_atom_in_ranges_from_the_fermi_level": {"−1.5 to 0 eV": 0.48, "−0.3 to 0 eV": 0.36, "0 to 0.3 eV": 0.31, "0 to 1.5 eV": 0.41}, "shares_at_the_fermi_level_percent": {"Ir 5d": 41, "Y 4d": 16, "Zn 3d": 2, "the rest": 40}, "states_at_the_fermi_level_per_eV_per_atom_of_its_element": {"Y 4d": 0.66, "Ir 5d": 0.41, "Zn 3d": 0.013}}, "ground_state": {"method": "r²SCAN", "program": "our DFT code", "energy_above_hull_meV_per_atom": 33, "magnetic_order": "none"}, "notes_on_the_results": {"notes": ["Within 1.5 eV of the Fermi level the density of states, per eV and atom and averaged over about 0.1 eV, is highest (0.69) at −0.85 eV. Within 1.5 eV of the Fermi level it is lowest (0.29) at +0.05 eV.", "The rest of the states lies in shells that aren't named, such as most elements' outer s, or in no orbital, as between the atoms. At the Fermi level it is so large that the named shells are a poor description. Most metals' empty p shells aren't projected on, so their neighbours' counts and shares take in part of that weight."]}, "run_times": {"this_property": ["Our DFT code, r²SCAN single point with density of states (13 atoms, 8×8×8 k-mesh, 14×14×14 k-mesh for the density of states): 37 s on 16 vCPUs (AMD EPYC)."]}}